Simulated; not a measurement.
{"formula": "BaCrO4", "space_group": "Pnma", "property": "the elastic constants, and the bulk, shear and Young's moduli", "method": {"name": "small strains, starting from the crystal as relaxed in PBE+D3", "program": "our DFT code", "run_in": "PBE+D3", "as_run": ["Our DFT code strained the relaxed crystal, in PBE+D3."], "in_general": "The cell is strained slightly along each independent direction, its atoms are relaxed, and the elastic constants are read from the stresses, in the ground state's own method and magnetic order. The moduli are Hill's means for a dense polycrystal at 0 K. They say how a perfect crystal gives at first, and nothing of when it yields or breaks. Our DFT code, VASP or ABINIT gives the forces and stresses, and our own scripts fit the constants to them. Outside our DFT code they also relax the atoms, and they correct VASP's stress for its cutoff."}, "notes": ["Our DFT code strained the relaxed crystal, in PBE+D3."], "caution": "Some of these results are doubtful; see the notes after them.", "structure": {"cell": {"a": 9.074, "b": 5.585, "c": 7.348}, "sites": [["Ba", "4c", 0.1828, 0.25, 0.1563], ["Cr", "4c", 0.0585, 0.25, 0.6921], ["O", "4c", 0.1856, 0.25, 0.5326], ["O", "4c", 0.3909, 0.25, 0.8913], ["O", "8d", 0.0807, 0.0091, 0.8215]], "relaxed_in": "PBE+D3", "starting_structure": "a calculated one from the Materials Project"}, "values": {"bulk_modulus_in_GPa": null, "shear_modulus_in_GPa": null, "Young's_modulus_in_GPa": null}, "notes_on_the_results": {"notes": ["Stiffness: no reliable result. Two cells with opposite strains lie on average 0.05 meV per atom lower than they would if their stress were linear in the strain, so the stresses give no reliable elastic constants. That happens where the atoms are about to shift off their places, and any strain of that kind tips them.", "A linear fit to the stresses all the same gives, in GPa, C₁₁ = 84.2, C₁₂ = 42.7, C₁₃ = 38.9, C₂₂ = 66.0, C₂₃ = 23.7, C₃₃ = 99.0, C₄₄ = −2.3, C₅₅ = 27.1, C₆₆ = 13.5 (atoms relaxed under strains of about 1%, x along a and y in the plane of a and b). By those the crystal would be mechanically unstable. These numbers may be far off, and don't count as results."]}, "run_times": {"this_calculation": ["Our DFT code, PBE+D3 relaxation in a fixed cell for the elastic constants, 7 runs (24 atoms, 48 k-points): from 19 s (5 steps) to 44 s (13 steps) on 16 vCPUs, summing to 3.5 min."]}}